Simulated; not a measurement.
{"formula": "AgAuTe4", "space_group": "P2/c", "property": "the elastic constants, and the bulk, shear and Young's moduli", "method": {"name": "small strains, starting from the crystal as relaxed in revPBE+D3", "program": "our DFT code", "run_in": "revPBE+D3", "as_run": ["Our DFT code strained the relaxed crystal, in revPBE+D3."], "by_quantity": ["bulk modulus: revPBE+D3, Hill's mean"], "in_general": "The cell is strained slightly along each independent direction, its atoms are relaxed, and the elastic constants are read from the stresses, in the ground state's own method and magnetic order. The moduli are Hill's means for a dense polycrystal at 0 K. They say how a perfect crystal gives at first, and nothing of when it yields or breaks. Our DFT code, VASP or ABINIT gives the forces and stresses, and our own scripts fit the constants to them. Outside our DFT code they also relax the atoms, and they correct VASP's stress for its cutoff."}, "notes": ["Our DFT code strained the relaxed crystal, in revPBE+D3."], "caution": "Some of these results are doubtful; see the notes after them.", "values": {"bulk_modulus_in_GPa": 33, "shear_modulus_in_GPa": 25, "Young's_modulus_in_GPa": 61}, "structure": {"cell": {"a": 8.769, "b": 4.285, "c": 10.052, "beta": 124.43}, "sites": [["Ag", "2e", 0, 0.007, 0.25], ["Au", "2b", 0.5, 0.5, 0], ["Te", "4g", 0.1903, 0.4848, 0.1968], ["Te", "4g", 0.3161, 0.0582, 0.0544]], "relaxed_in": "revPBE+D3", "starting_structure": "a measured one from the Crystallography Open Database"}, "notes_on_the_results": {"notes": ["Elastic constants in GPa (atoms relaxed under strains of about 2%, x along a and y in the plane of a and b): C₁₁ = 64.1, C₁₂ = 26.5, C₁₃ = 18.7, C₂₂ = 38.5, C₂₃ = 7.2, C₃₃ = 115, C₄₄ = 19.9, C₅₅ = 31.8, C₆₆ = 50.3, C₁₅ = −8.7, C₂₅ = −12.9, C₃₅ = 21.8, C₄₆ = −12.5.", "A polycrystal, by Hill's mean: bulk modulus 32.5 GPa, shear modulus 25.5 GPa, Young's modulus 60.6 GPa, Poisson's ratio 0.19. The crystal is so anisotropic that the mean is only a rough guide, since Reuss's and Voigt's bounds put the shear modulus between 19.5 and 31.4 GPa.", "A strain moves atoms by up to 0.09 Å, so a constant may depend on the strain's size."]}, "run_times": {"this_calculation": ["Our DFT code, revPBE+D3 relaxation in a fixed cell for the elastic constants, 9 runs (12 atoms, 735 k-points): from 56 s (4 steps) to 4.5 min (7 steps) on 16 vCPUs (AMD EPYC), summing to 22 min.", "Our DFT code, revPBE+D3 single point for the elastic constants (12 atoms, 735 k-points): 39 s on 16 vCPUs (Intel Xeon).", "Together these used 6.2 vCPU-hours."]}}